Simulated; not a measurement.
{"formula": "LaRuAsF", "space_group": "P4/nmm", "property": "plasma frequency and Fermi velocity", "method": {"name": "r²SCAN", "program": "The DFT code and BoltzTraP2 26.3.1", "known_error": "In our tests on 28 metals, its plasma frequencies missed the measured ones by 13% in the median and were mostly too high, most of all in the magnets Fe and FeSn, at 1.7 and 2.6 times the measured."}, "notes": ["BoltzTraP2 interpolated the bands from 147 irreducible k-points. The sums over the Fermi surface are at 300 K, without spin–orbit coupling. The plasma frequency is Drude's, unscreened. All electrons are taken to have one mean free path λ, which isn't calculated. Correlations that make electrons heavier are left out.", "These are the figures of the magnetic order that is given, and can change much with that order."], "caution": "The crystal's structure or ground state is in some doubt; see the notes after the results.", "values": {"plasma_frequency_eV": 2.34, "rms_fermi_velocity_1e5_m_per_s": 2.45, "resistivity_times_mean_free_path_1e-16_ohm_m2": 24.6, "lowest_plasma_frequency_eV": 1.19, "highest_plasma_frequency_eV": 2.74, "resistivity_times_mean_free_path_along_best_axis_1e-16_ohm_m2": 18.7, "resistivity_times_mean_free_path_along_worst_axis_1e-16_ohm_m2": 65.2, "spin_polarisation_of_current_percent": 4}, "structure": {"origin_choice": 2, "cell": {"a": 4.162, "c": 8.281}, "sites": [["La", "2c", 0.25, 0.25, 0.3124], ["Ru", "2a", 0.75, 0.25, 0], ["As", "2c", 0.25, 0.25, 0.8456], ["F", "2b", 0.75, 0.25, 0.5]], "relaxed_in": "r²SCAN", "starting_structure": "a calculated one from the Alexandria database"}, "ground_state": {"method": "r²SCAN", "program": "dft", "energy_above_hull_meV_per_atom": 37, "magnetic_order": "ferromagnetic", "kind_of_order_is_decided_in_this_method": false}, "notes_on_the_results": {"notes": ["The plasma frequency is 2.74 eV in the ab plane and 1.19 along c, with a root mean square of 2.34.", "The resistivity times λ is 18.7 × 10⁻¹⁶ Ω m² in the ab plane and 65.2 along c, with a harmonic mean of 24.6.", "The mean plasma frequency is 1.69 eV for the majority spin and 1.62 eV for the minority spin, which add in squares. In these sums the two spins have 0.38 and 0.25 states per eV and atom, with root-mean-square velocities of 2.28 and 2.69 × 10⁵ m/s. With one relaxation time, the current's spin polarisation is 4%, in favour of the majority spin.", "The remaining notes are on the crystal's structure and ground state.", "The magnetic order is undecided, since the lowest states are too close to rank with confidence. DFT often gives a metal weak moments that the real one lacks, so this one's may not be real."]}, "run_times": {"this_property": ["r²SCAN single point with band energies, 3 runs (8 atoms, 576 k-points, spin-polarised): from 13 s (bands at 65 k-points) to 30 s (bands at 320 k-points) on 16 vCPUs (AMD EPYC), summing to 60 s.", "BoltzTraP2, band interpolation and Boltzmann transport, 2 runs (8 atoms, 6 bands): 3 s (65 irreducible k-points) and 3 s (147 irreducible k-points) on 4 vCPUs (AMD EPYC).", "Together these used 16 vCPU-minutes."]}}